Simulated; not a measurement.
{"formula": "HoPS", "space_group": "Pnma", "property": "lattice thermal conductivity", "of": {"temperature_K": 600}, "method": {"name": "the phonons' Boltzmann equation with three-phonon, four-phonon and isotope scattering, and wave-like tunnelling between branches, on forces from r²SCAN", "program": "Our DFT code, phono3py 4.13 and FourPhonon 1.3, with our own scripts for the force constants", "known_error": "In our test of r²SCAN near 300 K on 44 crystals that are bonded in three dimensions, it lay typically 13% above single crystals' measured values and 50% above polycrystals', and one in ten was off by a factor of 2."}, "notes": ["The crystal is taken as perfectly ordered, and any mixing of its elements on one kind of site, as in a solid solution, would usually lower the conductivity, and greatly if their masses differ widely.", "The conductivity is a mean over directions, for the perfect lattice as it is at 0 K, whether or not that survives to this temperature.", "The force constants were fitted to the forces in 58 randomly displaced supercells, with Born charges found by perturbation theory in our DFT code with r²SCAN.", "The strongest bonds set the cubic forces' share, which says little of a loosely held atom.", "The carriers' medians are weighted by the heat that each mode carries, and that of the free path needn't be the product of the other two. These medians follow whichever modes still carry the heat, so more scattering can raise them.", "The carriers' speed along a direction is only its part that way, and the figures that name no direction are of the mean.", "Branches are counted from the lowest at each wavevector.", "The phonons' mesh has 243 wavevectors, and a listed mode's share of the heat is that of all its equivalent wavevectors together. The modes nearest Γ also stand for the longer waves that the mesh misses, so their shares, and those of the lowest frequencies, depend on the mesh.", "Tunnelling between branches is in the conductivity, and is left out of the shares of the heat and of the medians.", "The 4f levels of Ho, which scatter phonons and hold heat in a real crystal, are left out.", "An element's sites are numbered in the order in which the structure lists them.", "Wavevectors q are in the reciprocal axes of the conventional cell.", "Our tests of these vibrations against measurement had no crystal with a partly filled 4f shell in the core.", "The remaining notes are on the crystal's structure and ground state.", "Ho is calculated as trivalent, with its 4f electrons held in the core, so their moment and levels are left out. Its PAW file is pslibrary's, regenerated with an added f projector that was set by agreement with VASP."], "caution": "The crystal's structure or ground state is in some doubt; see the notes after the results.", "values": {"conductivity_W_per_m_K": 3.1, "conductivity_by_axis_W_per_m_K": {"a": 3.5, "b": 4.2, "c": 1.6}, "isotopically_pure_conductivity_W_per_m_K": 3.1, "conductivity_in_100_nm_grains_W_per_m_K": 2.6, "conductivity_by_axis_within_one_100_nm_grain_W_per_m_K": {"a": 2.9, "b": 3.5, "c": 1.2}, "frequency_below_which_heat_is_carried_in_100_nm_grains_cm-1": {"50%": 77, "90%": 185}, "percent_of_heat_by_the_lowest_three_branches_in_100_nm_grains": 36, "lattice_thermal_diffusivity_mm2_per_s": 1.5, "isochoric_heat_capacity_MJ_per_m3_K": 2.06, "heat_carriers": {"median_free_path_nm": 14, "median_speed_km_per_s": 2.4, "median_lifetime_ps": 5.9, "percent_of_heat_capacity_that_carries_half_the_heat": 2.1}, "heat_carriers_along_the_best_direction": {"median_speed_km_per_s": 1.8, "median_lifetime_ps": 5.5, "percent_of_heat_capacity_that_carries_half_the_heat": 2.0}, "heat_carriers_along_the_worst_direction": {"median_speed_km_per_s": 1.9, "median_lifetime_ps": 10, "percent_of_heat_capacity_that_carries_half_the_heat": 0.29}, "frequency_below_which_heat_is_carried_cm-1": {"50%": 70, "90%": 161}, "percent_of_heat_by_frequency_cm-1": {"0 to 50": 33, "50 to 100": 38, "100 to 150": 18, "150 to 200": 4, "200 to 250": 2, "250 to 300": 3, "over 300": 3}, "percent_of_heat_by_branch": {"1": 18, "2": 15, "3": 11, "4": 4, "5": 7, "6": 5, "7 to 72": 40}, "modes_that_carry_the_most_heat": [{"branch": 5, "at": "q = (1/9, 1/9, 1/3)", "equivalent_wavevectors": 8, "frequency_cm-1": 56, "speed_km_per_s": 4.3, "lifetime_ps": 10, "percent_of_heat": 2.7}, {"branch": 3, "at": "q = (1/9, 1/9, 0)", "equivalent_wavevectors": 4, "frequency_cm-1": 48, "speed_km_per_s": 4.7, "lifetime_ps": 13, "percent_of_heat": 2.3}, {"branch": 1, "at": "q = (1/9, 1/9, 1/3)", "equivalent_wavevectors": 8, "frequency_cm-1": 35, "speed_km_per_s": 2.8, "lifetime_ps": 16, "percent_of_heat": 1.8}, {"branch": 1, "at": "q = (1/9, 0, 0)", "equivalent_wavevectors": 2, "frequency_cm-1": 19, "speed_km_per_s": 2.7, "lifetime_ps": 45, "percent_of_heat": 1.5}, {"branch": 2, "at": "q = (0, 1/9, 0)", "equivalent_wavevectors": 2, "frequency_cm-1": 19, "speed_km_per_s": 2.7, "lifetime_ps": 41, "percent_of_heat": 1.4}, {"branch": 3, "at": "q = (1/9, 0, 0)", "equivalent_wavevectors": 2, "frequency_cm-1": 38, "speed_km_per_s": 5.2, "lifetime_ps": 11, "percent_of_heat": 1.4}, {"branch": 2, "at": "q = (0, 1/9, 1/3)", "equivalent_wavevectors": 4, "frequency_cm-1": 32, "speed_km_per_s": 3.2, "lifetime_ps": 17, "percent_of_heat": 1.4}, {"branch": 1, "at": "q = (1/9, 0, 1/3)", "equivalent_wavevectors": 4, "frequency_cm-1": 26, "speed_km_per_s": 2.6, "lifetime_ps": 24, "percent_of_heat": 1.4}], "heat_capacity_weighted_anharmonic_linewidth_percent_of_frequency": 2.0, "cubic_forces_at_classical_thermal_displacements_percent_of_harmonic": 23, "four_phonon_percent_of_heat_carrying_phonons_scattering": 10, "tunnelling_percent_of_conductivity": 7}, "structure": {"cell": {"a": 5.332, "b": 5.298, "c": 16.621}, "sites": [["Ho", "4c", 0.0126, 0.25, 0.1465], ["Ho", "4c", 0.4853, 0.25, 0.8619], ["P", "8d", 0.2066, 0.5372, 0.9973], ["S", "4c", 0.0091, 0.25, 0.3158], ["S", "4c", 0.4866, 0.25, 0.689]], "relaxed_in": "r²SCAN", "starting_structure": "a calculated one from the Materials Project"}, "ground_state": {"method": "r²SCAN", "program": "our DFT code", "energy_above_hull_meV_per_atom": 0, "magnetic_order_without_4f_moments": "none"}, "notes_on_the_results": {"notes": ["The conductivity would be 12% higher without four-phonon scattering, and 1% lower in the relaxation-time approximation.", "Our own correction for the longest sound waves, which phono3py's mesh samples poorly, gives 10% of the conductivity.", "The grains' walls are taken to scatter every phonon. The conductivity in grains includes 0.22 W/(m K) of tunnelling, which was calculated again with the walls' scattering added to the modes' widths. The values by axis within one grain include tunnelling.", "Tunnelling isn't calculated again for the mean values without four-phonon scattering and with one isotope of each element, but is held at 0.22 W/(m K).", "By the fitted force constants, the lowest optical mode at Γ is 44 cm⁻¹, moving the atoms mostly along b, with 84% of its kinetic energy on Ho (42% on Ho2 and 42% on Ho1) and 15% on S; and the lowest mode of the waves that double the cell, at q = (0, 0, 1/2), is 26 cm⁻¹, moving the atoms mostly along a, with 75% of its kinetic energy on Ho (38% on Ho1 and 38% on Ho2), 14% on S and 11% on P. Under 40 cm⁻¹ the fit can be off by tens of cm⁻¹, and can hide a weak instability. A mode can be low because its atoms are heavy, so these shares needn't show which atom is held most loosely.", "A separate calculation of its harmonic spectrum, by frozen waves, found no imaginary mode at its own wavevectors.", "The remaining notes are on the crystal's structure and ground state.", "In r²SCAN, a gap as narrow as this crystal's is often half the real one, or less."]}, "run_times": {"this_property": ["Drawing of randomly displaced supercells: 2 s on 4 vCPUs (AMD EPYC).", "Our DFT code, r²SCAN single point, 62 runs: from 12 s (96 atoms, 3 k-points) to 47 s (120 atoms, 2×2×2 k-mesh) on 16 vCPUs, summing to 25 min.", "Our DFT code, r²SCAN DFPT permittivity and Born charges with their ground state (24 atoms, 100 k-points, 1,536-point k-mesh for the field's response in a reduced basis): 12 min on 16 vCPUs (AMD EPYC).", "phono3py and FourPhonon, phonon Boltzmann transport with three-phonon scattering and randomly sampled four-phonon processes, after a fit of force constants to given forces (24 atoms, 243 three-phonon q-points): 6.8 min on 16 vCPUs (AMD EPYC).", "Together these used 12 vCPU-hours."]}}